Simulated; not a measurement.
{"formula": "CsDyCdSe3", "space_group": "Cmcm", "property": "relaxed structure and ground state", "method": {"name": "vdW-DF3-opt2", "program": "VASP 6.6.1", "in_general": "The crystal is relaxed with density functional theory in VASP, a plane-wave PAW code, using vdW-DF3-opt2, a nonlocal van der Waals functional, with spin. DFT starts from a learned potential's guess (PET-MAD or PET-OMat) where that lies near the starting structure, and from the starting structure too where the guess goes far. A few collinear magnetic orders are tried wherever a moment survives, and the relaxation keeps the starting symmetry unless such an order lowers it. All this is at 0 K, for perfectly ordered crystals, without zero-point energy, spin–orbit coupling or a Hubbard U. VASP gives the energies, forces and stresses, and our own optimiser moves the atoms and the cell, with the stress corrected for the finite cutoff.", "caveats": ["Holding 4f in the core can leave false steps in formation energy against La and Lu, which keep it in the valence. We haven't measured them in vdW-DF3-opt2. A frozen 4f shell overstates the lanthanides' contraction. In our r²SCAN tests against measured cells, insulators' volumes were typically 2% too large with Pr or Nd and 1 to 2% too small with Dy to Tm, against 0.5% too large with Y, La or Lu.", "Our PAW files hold the 4f electrons of Dy in the core, as those of a trivalent ion, so its 4f moments and levels are left out unless a method treats that shell by name."]}, "notes": ["Dy is calculated as trivalent, with its 4f electrons held in the core, so their moment and levels are left out.", "Holding 4f in the core can leave false steps in formation energy against La and Lu, which keep it in the valence. We haven't measured them in vdW-DF3-opt2. A frozen 4f shell overstates the lanthanides' contraction. In our r²SCAN tests against measured cells, insulators' volumes were typically 2% too large with Pr or Nd and 1 to 2% too small with Dy to Tm, against 0.5% too large with Y, La or Lu."], "structure": {"cell": {"a": 4.234, "b": 15.769, "c": 11.02}, "sites": [["Cs", "4c", 0, 0.2559, 0.25], ["Dy", "4a", 0, 0, 0], ["Cd", "4c", 0, 0.5425, 0.25], ["Se", "4c", 0, 0.9384, 0.25], ["Se", "8f", 0, 0.378, 0.543]], "relaxed_in": "vdW-DF3-opt2", "starting_structure": "a measured one from the Crystallography Open Database", "before_relaxation": {"space_group": "Cmcm", "cell": {"a": 4.242, "b": 15.827, "c": 11.083}, "sites": [["Cs", "4c", 0, 0.2574, 0.25], ["Dy", "4a", 0, 0, 0], ["Cd", "4c", 0, 0.5417, 0.25], ["Se", "4c", 0, 0.9402, 0.25], ["Se", "8f", 0, 0.3798, 0.5453]]}}, "values": {"volume_Å3_per_atom": 30.66, "density_g_per_cm3": 5.82, "formation_energy_eV_per_atom": -1.388, "band_gap_eV": 1.99, "least_direct_gap_eV": 1.99, "magnetic_order_without_4f_moments": "none"}, "measured": ["Measured at 153 K: a = 4.242 Å, b = 15.827 Å and c = 11.083 Å (Mitchell et al., Inorganic Chemistry, 2003; COD 4313794). The relaxed volume is 1.1% smaller. In the measured cell, the relaxed fractional coordinates put every atom within 0.04 Å of its measured place."], "notes_on_the_results": {"notes": ["Relaxed CsDyCdSe₃: space group Cmcm, 12 atoms in the primitive cell, 30.66 Å³ per atom, 5.82 g/cm³", "Neighbours: Cs has 8 Se (2 at 3.57 and 6 at 3.76 Å). Dy has 6 Se (4 at 2.90 and 2 at 2.92 Å) [DySe₆ octahedron, angles 86 to 94°]. Cd has 4 Se (2 at 2.60 and 2 at 2.68 Å) [CdSe₄ tetrahedron, angles 104 to 122°]. Se1 has 2 Cd at 2.68 Å, 2 Dy at 2.92 Å and 2 Cs at 3.57 Å. Se2 has 1 Cd at 2.60 Å, 2 Dy at 2.90 Å and 3 Cs at 3.76 Å. The shortest Dy–Cd distance is 3.54 Å and Cs–Cd 3.98 Å.", "Formation energy: −1.388 eV per atom, from bcc Cs (space group Im-3m), hcp Dy (space group P6_3/mmc), hcp Cd (space group P6_3/mmc) and trigonal Se (space group P3_121).", "Magnetism: no moments survive from a start with parallel spins. Dy's 4f moment is left out, since its 4f electrons are held in the core.", "Band gap (vdW-DF3-opt2): 1.99 eV, direct, at Γ."]}, "run_times": {"this_calculation": ["VASP, vdW-DF3-opt2 single point, 2 runs (12 atoms): 66 s (81 k-points) and 70 s (20 k-points, spin-polarised, light settings) on 16 vCPUs.", "The learned potential PET-OMat, finite-difference Hessian to precondition DFT's relaxation (12 atoms): 8 s on 4 vCPUs (Intel Xeon).", "VASP, vdW-DF3-opt2 relaxation (12 atoms, 20 k-points, 4 steps): 3.5 min on 16 vCPUs (Intel Xeon).", "VASP, vdW-DF3-opt2 single point with band energies (12 atoms, 24 k-points, bands at 53 k-points): 3.3 min on 16 vCPUs (Intel Xeon).", "Together these used 2.4 vCPU-hours."]}}